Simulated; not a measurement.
{"formula": "Ag2Nb4O11", "space_group": "R-3c", "property": "surface energy and band edges", "of": {"face": "(0 1 -1 2)", "termination": "0.5 O (out of AgO), with half a plane of NbO at 0.83 Å, AgO0.5 (out of AgO) at 1.66 Å and O at 2.11 Å beneath it as cut"}, "method": {"name": "r²SCAN on a slab, with HSE06 for the band edges that are marked so", "program": "dft", "known_error": "In our tests on ten faces, ionisation energies were on average 0.4 eV off in HSE06 and 0.8 in r²SCAN, and up to 1.1 and 1.7 too low (MgO), and seven faces' affinities 0.3 and 0.4 eV off on average, and up to 0.9 and 1.2; the surface energy is untested."}, "notes": ["The band edges are the crystal's own, and leave out the face's states in the gap.", "The cut isn't flat, but goes round some atoms.", "The cut breaks 10.0 Ag–O (2.54 to 2.69 Å) and 10.0 Nb–O (1.99 to 2.02 Å) bonds per nm², for the two new faces together.", "The slab is bare and stoichiometric. A learned potential (PET-OMat) chose its cut and starting positions, from which r²SCAN relaxed it, with its middle held. A reconstruction may have been missed.", "The remaining notes are on the crystal's structure and ground state.", "A measured crystal that otherwise matches it is reported with a distortion to a lower symmetry, which the calculated one lacks.", "r²SCAN puts Cu's and Ag's filled d levels too high, so such a compound's gap is typically 0.8 to 1.5 eV too narrow, and can close."], "caution": "Some of these results are doubtful; see the notes after them.", "values": {"surface_energy_J_per_m2": 0.85, "ionisation_energy_eV": 7.87, "electron_affinity_eV": 5.38, "ionisation_energy_hse06_eV": 8.74, "electron_affinity_hse06_eV": 5.16, "gap_at_face_eV": 2.31, "filled_surface_states_above_valence_top_eV": 0.18, "tensile_surface_stress_averaged_over_directions_N_per_m": 0.2, "outer_atoms_move_out_from_slab_middle_A": {"O": 0.59}}, "structure": {"cell": {"a": 6.218, "c": 36.953}, "sites": [["Ag", "12c", 0, 0, 0.1702], ["Nb", "6b", 0, 0, 0], ["Nb", "18e", 0.3628, 0, 0.25], ["O", "12c", 0, 0, 0.0933], ["O", "18e", 0.7533, 0, 0.25], ["O", "36f", 0.0354, 0.2773, 0.531]], "relaxed_in": "r²SCAN", "starting_structure": "a calculated one from the Materials Project", "slab": {"atoms": 102, "thickness_A": 15.5, "surface_cell": {"a": 6.22, "b": 12.83, "gamma": 90.0}}}, "ground_state": {"method": "r²SCAN", "program": "dft", "energy_above_hull_meV_per_atom": 8, "magnetic_order": "none"}, "notes_on_the_results": {"notes": ["Relaxing moves O atoms by up to 1.6 Å, so the values are of a face that has rearranged, and may no longer end as it was cut.", "The surface energy isn't converged with thickness: a thinner slab gives 0.93 J/m².", "The surface stress isn't converged with thickness: a thinner slab gives -0.1 N/m."]}, "run_times": {"this_property": ["The learned potential PET-OMat, first guess at the structure, which DFT may not use (34 atoms): 13 s on 4 vCPUs (AMD EPYC).", "The learned potential PET-OMat, screening and relaxations of candidate slabs, 5 runs: from 2.6 min (at most 128 atoms, 1 face) to 8.4 min (at most 128 atoms, 7 faces) on 16 vCPUs, summing to 25 min.", "r²SCAN single point, 16 runs: from 17 s (68 atoms, 2 k-points, cell with vacuum) to 17 min (136 atoms, 54 k-points, cell with vacuum) on 16 vCPUs, summing to 60 min.", "r²SCAN single point, 3 runs (34 atoms): from 50 s (40 k-points) to 64 s (48 k-points) on 4 vCPUs (Intel Xeon), summing to 2.8 min.", "r²SCAN relaxation in a fixed cell, 4 runs (6 k-points, cell with vacuum): from 53 s (68 atoms, 8 steps) to 6.5 min (170 atoms, 13 steps) on 16 vCPUs (Intel Xeon), summing to 12 min.", "r²SCAN single point with band energies, 2 runs (8 k-points, cell with vacuum): 2.5 min (102 atoms, bands at 17 k-points) and 7.2 min (170 atoms, bands at 14 k-points) on 16 vCPUs (Intel Xeon).", "r²SCAN single point with band energies, 2 runs (34 atoms, bands at 1 k-point): 16 s (25 k-points) and 24 s (32 k-points) on 4 vCPUs (Intel Xeon).", "HSE06 single point with band energies (34 atoms, 32 k-points, bands at 4 k-points): 66 s on 16 vCPUs (AMD EPYC).", "HSE06 single point, 2 runs (2 k-points, cell with vacuum): 77 s (102 atoms) and 1.8 min (68 atoms) on 16 vCPUs.", "Together these used 30 vCPU-hours.", "These runs were for 5 cuts of its faces together."]}}